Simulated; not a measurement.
{"formula": "KBr", "space_group": "Fm-3m", "property": "relaxed structure and ground state", "method": {"name": "PBEsol", "program": "VASP 6.6.1", "in_general": "The crystal is relaxed with density functional theory in VASP, a plane-wave PAW code, using PBEsol, a GGA functional, with spin. DFT starts from a learned potential's guess (PET-MAD or PET-OMat) where that lies near the starting structure, and from the starting structure too where the guess goes far. A few collinear magnetic orders are tried wherever a moment survives, and the relaxation keeps the starting symmetry unless such an order lowers it. All this is at 0 K, for perfectly ordered crystals, without zero-point energy, spin–orbit coupling, a Hubbard U or long-range dispersion forces. VASP gives the energies, forces and stresses, and our own optimiser moves the atoms and the cell, with the stress corrected for the finite cutoff."}, "structure": {"cell": {"a": 6.547}, "sites": [["K", "4a", 0, 0, 0], ["Br", "4b", 0.5, 0.5, 0.5]], "relaxed_in": "PBEsol", "starting_structure": "a measured one from the Crystallography Open Database", "before_relaxation": {"space_group": "Fm-3m", "cell": {"a": 6.585}, "sites": [["K", "4a", 0, 0, 0], ["Br", "4b", 0.5, 0.5, 0.5]]}}, "values": {"volume_Å3_per_atom": 35.07, "density_g_per_cm3": 2.82, "formation_energy_eV_per_atom": -1.743, "band_gap_eV": 4.34, "least_direct_gap_eV": 4.34, "magnetic_order": "none"}, "measured": ["Measured at an unlisted temperature: a = 6.600 Å (Wyckoff, Crystal Structures, volume 1, 1963; COD 9008650). The relaxed volume is 2.4% smaller.", "The calculation began from the structure of COD 9009734 (the Crystallography Open Database).", "That cell is probably in kX units, and so 0.2% too short, which makes its volume 0.6% too small."], "notes_on_the_results": {"notes": ["Relaxed KBr: space group Fm-3m, 2 atoms in the primitive cell, 35.07 Å³ per atom, 2.82 g/cm³", "Neighbours: K has 6 Br at 3.27 Å [KBr₆ octahedron]. Br has 6 K at 3.27 Å.", "Formation energy: −1.743 eV per atom, from bcc K (space group Im-3m) and solid Br₂ (space group Cmce).", "Magnetism: no moments survive from a start with parallel spins.", "Band gap (PBEsol): 4.34 eV, direct, at Γ."]}, "run_times": {"this_calculation": ["VASP, PBEsol single point (2 atoms, 4×4×4 k-mesh, spin-polarised, light settings): 8 s on 16 vCPUs (AMD EPYC).", "The learned potential PET-OMat, finite-difference Hessian to precondition DFT's relaxation, 2 runs (2 atoms): 9 to 10 s each on 4 vCPUs (AMD EPYC).", "VASP, PBEsol relaxation, 2 runs (2 atoms, 3 steps): 22 s (7×7×7 k-mesh) and 31 s (4×4×4 k-mesh) on 16 vCPUs (AMD EPYC).", "VASP, PBEsol single point with band energies (2 atoms, 5×5×5 k-mesh, bands at 49 k-points): 9 s on 16 vCPUs (Intel Xeon).", "Together these used 20 vCPU-minutes."]}}